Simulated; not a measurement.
{"formula": "Ca3Al2Sb4", "space_group": "Pnnm", "property": "orbital make-up of the electronic states", "method": {"name": "r²SCAN+rVV10, with Löwdin's projections of the states", "program": "our DFT code", "known_error": "In our tests on 61 crystals, our DFT code and VASP agreed within 0.05 eV on a centre and 1 point on a share nine times in ten, but another choice of orbitals often changes a share by 10 to 60% of itself, and typically moves a centre by 0.1 eV, or by 0.3 for an early metal's d and 0.7 for a metal's p."}, "notes": ["Our DFT code projects the states on free atoms' orbitals, made orthogonal by Löwdin's method, and our own script averages over energy, so counts and shares are approximate.", "A shell's centre is the mean energy of the middle 80% of its filled states, over all its element's atoms, and its marks are the means around their 10% and 90% points. Its count includes its share of the bonds, so a formally empty shell has one too.", "Energies are from the valence-band top, and states are counted down to −17 eV. A shell may have gaps between its marks, so its centre is a mean and needn't be a level. Weight in a distant band can pull a mark far out, and the centre too.", "The shares of the highest filled and the lowest empty state are means over any states that are degenerate with them. Those within 0.3 eV can differ, since a flatter band nearby can outweigh that state.", "The rest of the states lies in shells that aren't named, such as most elements' outer s, or in no orbital, as between the atoms. Most metals' empty p shells aren't projected on, so their neighbours' counts and shares take in part of that weight.", "The empty d shell of Ca is projected on for the shares, and not for the counts.", "The d shell of Ca is wide enough to take in part of the neighbours' states, so its weight in the filled states can be too high.", "These states are calculated without spin–orbit coupling, which would split Sb 5p, and could mix or swap the make-up of the band edges.", "The remaining notes are on the crystal's structure and ground state.", "The ground state's two gaps alone don't show whether spin–orbit coupling has inverted the bands.", "With spin–orbit coupling a gap in r²SCAN+rVV10 is usually too narrow, unless the bands are inverted, so it needn't be nearer the real one than the gap without."], "caution": "The crystal's structure or ground state is in some doubt; see the notes after the results.", "values": {"filled_shells": {"Al 3p": {"electrons_per_atom": 2.0, "centre_eV": null, "lower_mark_eV": null, "upper_mark_eV": -1.9}, "Sb 5s": {"electrons_per_atom": 1.6, "centre_eV": -9.39, "lower_mark_eV": -10.4, "upper_mark_eV": -5.8}, "Sb 5p": {"electrons_per_atom": 4.3, "centre_eV": -2.42, "lower_mark_eV": -4.7, "upper_mark_eV": -1.1}}, "shares_within_0.3_eV_of_the_valence_band_top_percent": {"Sb 5p": 87, "Ca 3d": 5, "Al 3p": 3, "Sb 5s": 1, "the rest": 3}, "shares_within_0.3_eV_of_the_conduction_band_bottom_percent": {"Ca 3d": 36, "Al 3p": 14, "Sb 5p": 14, "Sb 5s": 6, "the rest": 29}, "shares_of_the_highest_filled_state_percent": {"Sb 5p": 93, "Al 3p": 3, "Sb 5s": 1, "Ca 3d": 1, "the rest": 2}, "shares_of_the_lowest_empty_state_percent": {"Ca 3d": 39, "Sb 5p": 13, "Al 3p": 11, "Sb 5s": 5, "the rest": 31}}, "structure": {"cell": {"a": 6.927, "b": 16.822, "c": 4.467}, "sites": [["Ca", "2a", 0, 0, 0], ["Ca", "4g", 0.2746, 0.1964, 0], ["Al", "4g", 0.1366, 0.4138, 0], ["Sb", "4g", 0.2385, 0.833, 0], ["Sb", "4g", 0.2437, 0.5679, 0]], "relaxed_in": "r²SCAN+rVV10", "starting_structure": "a calculated one from the Alexandria database"}, "ground_state": {"method": "r²SCAN+rVV10", "program": "our DFT code", "energy_above_hull_meV_per_atom": 4, "magnetic_order": "none"}, "notes_on_the_results": {"notes": ["Part of Al 3p lies far down, among the s bands, which pull its lower mark down to −9.6 eV, and can pull its centre too, which comes out at −4.61 eV, so neither is given as a value.", "The remaining notes are on the crystal's structure and ground state.", "Learned potentials relaxed some other structures of this formula and put them higher, and DFT didn't calculate them, so one may still be lower.", "In r²SCAN+rVV10, a gap as narrow as this crystal's is often half the real one, or less."]}, "run_times": {"this_property": ["Our DFT code, r²SCAN+rVV10 single point with density of states, 2 runs (18 atoms, 105 k-points, 416-point k-mesh for the density of states): 54 to 67 s each on 16 vCPUs (AMD EPYC).", "Of these, the runs added for the analysis of the shells (methods run: r²SCAN+rVV10) used 14 vCPU-minutes.", "Of these, the runs added for the analysis of the band edges (methods run: r²SCAN+rVV10) used 18 vCPU-minutes.", "A calculation may also rest on runs that weren't added for it."]}}